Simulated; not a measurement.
{"formula": "Bi2Sb2Te3Se3", "space_group": "R3m", "property": "spin–orbit splittings at the band edges", "method": {"name": "r²SCAN with spin–orbit coupling", "program": "dft", "known_error": "In our tests on 11 semiconductors with no atom heavier than tellurium, r²SCAN's split-off energies were typically 5% under the measured ones (in Carrier and Wei, arXiv:cond-mat/0403409), while its gaps are usually too narrow, and its spin splittings have had only one test against measurement (Sakano et al., arXiv:1205.3005)."}, "notes": ["The bands, and so the gap, were made self-consistent with spin–orbit coupling, with no atom moved.", "Coordinates of k are in the reciprocal axes of the conventional cell.", "The remaining notes are on the crystal's structure and ground state.", "The ground state's two gaps alone don't show whether spin–orbit coupling has inverted the bands.", "Without spin–orbit coupling, the gap in r²SCAN+rVV10 of a compound of Pb, Bi or Po can be far wider than the real one, as it is in PbTe and Bi₂Te₃.", "With spin–orbit coupling a gap in r²SCAN+rVV10 is usually too narrow, unless the bands are inverted, so it needn't be nearer the real one than the gap without."], "caution": "Some of these results are doubtful; see the notes after them.", "structure": {"cell": {"a": 4.212, "c": 60.521}, "sites": [["Bi", "3a", 0, 0, 0], ["Bi", "3a", 0, 0, 0.4959], ["Sb", "3a", 0, 0, 0.1018], ["Sb", "3a", 0, 0, 0.6058], ["Te", "3a", 0, 0, 0.1924], ["Te", "3a", 0, 0, 0.4069], ["Te", "3a", 0, 0, 0.9106], ["Se", "3a", 0, 0, 0.3023], ["Se", "3a", 0, 0, 0.6919], ["Se", "3a", 0, 0, 0.7984]], "relaxed_in": "r²SCAN+rVV10", "starting_structure": "a calculated one from the Materials Project"}, "values": {"r²SCAN_gap_without_the_coupling_eV": 0.41, "r²SCAN_gap_with_the_coupling_eV": 0.1, "valence_top_at": "near k = (0.02, 0.01, 0.1)", "conduction_bottom_at": "near k = (0.02, 0.01, 0.1)", "valence_spin_splitting_meV": 73, "valence_spin_splitting_coefficient_α_eV_Å": 1.2, "conduction_spin_splitting_meV": 230, "conduction_spin_splitting_coefficient_α_eV_Å": 3.0}, "ground_state": {"method": "r²SCAN+rVV10", "program": "dft", "energy_above_hull_meV_per_atom": 2, "magnetic_order": "none"}, "notes_on_the_results": {"notes": ["In so narrow a gap the coupling may have inverted the bands, which this calculation doesn't check.", "Without the coupling, neither edge is a threefold level that lies clear of the other bands, so no split-off energy is given.", "Spins at the valence edge: the band's two branches lie 73 meV apart. The edge lies 0.044 Å⁻¹ from Γ, where time reversal makes them meet, and 51 meV higher than the band there. Near Γ they part by 2αk, with a linear coefficient α of 1.16 eV Å across [0 0 1] and next to nothing along it. The spins circle round the point at right angles to k, in Rashba's pattern. Their component along any one axis makes up at most 50% of their squared length, with each direction of k weighted by its splitting squared. Rashba's pattern makes up 100% of the spins' squared length, with the same weights.", "Spins at the conduction edge: the band's two branches lie 227 meV apart. The edge lies 0.044 Å⁻¹ from Γ, where time reversal makes them meet, and 89 meV lower than the band there. Near Γ they part by 2αk, with a linear coefficient α of 2.99 eV Å across [0 0 1] and next to nothing along it. The spins circle round the point at right angles to k, in Rashba's pattern. Their component along any one axis makes up at most 50% of their squared length, with each direction of k weighted by its splitting squared. Rashba's pattern makes up 100% of the spins' squared length, with the same weights."]}, "run_times": {"this_property": ["r²SCAN single point, 2 runs (10 atoms): 11 s (49 k-points) and 18 s (169 k-points) on 4 vCPUs (AMD EPYC).", "r²SCAN single point with band energies, 2 runs (10 atoms, 100 k-points): 8 s (bands at 3 k-points) and 15 s (bands at 55 k-points) on 4 vCPUs (AMD EPYC).", "r²SCAN+SOC single point with band energies (10 atoms, 49 k-points, with a search for the band edges over many further k-points): 50 s on 16 vCPUs (AMD EPYC).", "Together these used 17 vCPU-minutes."]}}